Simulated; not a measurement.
{"formula": "VPd6Au5", "space_group": "Cmmm", "property": "electric field gradients and quadrupole couplings", "method": {"name": "r²SCAN", "program": "dft", "known_error": "In our tests on 74 crystals, none a known magnet or with a U, 83 quadrupole couplings lay typically 10% from the measured ones, but small ones can be far off, and in four salts with nearly degenerate d orbitals Fe's Mössbauer splittings were mostly 1.6 to 3 times too large."}, "notes": ["Spin–orbit coupling is left out, which can move the gradients at and beside Au. In our tests it moved some heavy elements' by next to nothing, and Bi's in Bi₂Se₃ by over half.", "The gradients are those of the magnetic state, whose order, uneven filling of the orbitals or slight distortion can give a site a gradient or an asymmetry that the structure's symmetry forbids. An NQR line leaves out the hyperfine field of that order, which would split it.", "The remaining notes are on the crystal's structure and ground state.", "r²SCAN can give a metal moments that are too large, or that the real one lacks, and can choose the wrong order."], "caution": "Some of these results are doubtful; see the notes after them.", "values": {"sites": null}, "structure": {"cell": {"a": 4.024, "b": 12.168, "c": 7.787}, "sites": [["V", "2a", 0, 0, 0], ["Pd", "4l", 0, 0.5, 0.2383], ["Pd", "8n", 0, 0.1646, 0.2451], ["Au", "2d", 0, 0, 0.5], ["Au", "4i", 0, 0.3362, 0], ["Au", "4j", 0, 0.3346, 0.5]], "relaxed_in": "r²SCAN", "starting_structure": "a calculated one from the Alexandria database"}, "ground_state": {"method": "r²SCAN", "program": "dft", "energy_above_hull_meV_per_atom": 0, "magnetic_order": "antiferromagnetic"}, "notes_on_the_results": {"notes": ["The gradients are for atoms at rest. Vzz is the tensor's principal value of largest size, in 10²¹ V/m², and η its asymmetry. C_Q is the size of eQVzz/h, for ¹⁹⁷Au, which has spin 3/2 and Q = +547 mb (Stone, IAEA, INDC(NDS)-0833, 2021). A site's number counts its element's sites in the structure's order. None is given as a value, since a gradient at Au didn't settle.", "At Au1, Vzz = −4.11 along b and η = 0.18, so ¹⁹⁷Au has C_Q = 54.4 MHz and its NQR line at 27.3 MHz. A coarser mesh of k-points changes it by 17%.", "At Au2, Vzz = −8.00 along c and η = 0.13, so ¹⁹⁷Au has C_Q = 106 MHz and its NQR line at 53.0 MHz.", "The gradient at Au3 didn't settle, since its Vzz of about +2.45 changes by 0.71 on a coarser mesh of k-points.", "By Löwdin's projections, Au1's d orbitals hold 9.74 electrons, and dxy + dx²−y² − (dxz + dyz)/2 − dz² is +0.01, with z along the axis of Vzz; Au2's d orbitals hold 9.68 electrons, and dxy + dx²−y² − (dxz + dyz)/2 − dz² is −0.02, with z along the axis of Vzz. These counts move charge from anions to cations, so they compare only between sites with like neighbours, and to about 0.03 electron. A positive imbalance makes Vzz more positive, but uneven p orbitals, which aren't counted, often outweigh it.", "Vzz at other sites: V +2.57, Pd1 −5.99, Pd2 +4.42. Vzz at V is unsure, since it changes much with the k-points.", "At another element's site that isn't called unsure, a coarser mesh of k-points may change the gradient by up to a quarter, or by 0.04 × 10²¹ V/m² where it is small.", "The remaining notes are on the crystal's structure and ground state.", "Relaxing the crystal in its magnetic order failed or led to another order, so its structure is not its own minimum."]}, "run_times": {"this_property": ["r²SCAN single point with electric field gradients, 2 runs (24 atoms, spin-polarised, 800 eV cutoff): 2.2 min (288 k-points) and 13 min (576 k-points) on 16 vCPUs (AMD EPYC).", "r²SCAN single point (24 atoms, 288 k-points, spin-polarised): 7.0 min on 16 vCPUs (Intel Xeon).", "Together these used 5.9 vCPU-hours."]}}